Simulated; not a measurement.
{"formula": "AgBiGe2Se6", "space_group": "C2/c", "property": "effective masses", "method": {"name": "r²SCAN+rVV10 without spin–orbit coupling or phonons, as the bare bands' conductivity masses, averaged over each edge's carriers at 300 K", "program": "The DFT code and BoltzTraP2 26.3.1", "known_error": "Without spin–orbit coupling, masses in compounds of Tl, Pb, Bi, Po or At can be far off, and in our tests on two lead chalcogenides were about four times the measured ones or more."}, "notes": ["A carrier's mass is the harmonic mean over directions.", "The distance to the next band is the least at one k-point, among the states within 0.1 eV of the edge.", "Spin–orbit coupling on its heavy atoms can change the masses markedly.", "Coordinates of k are in the reciprocal axes of the conventional cell.", "The remaining notes are on the crystal's structure and ground state.", "r²SCAN+rVV10 puts Cu's and Ag's filled d levels too high, so such a compound's gap is typically 0.6 to 1.1 eV too narrow, and can close.", "With spin–orbit coupling a gap in r²SCAN+rVV10 is usually too narrow, so it needn't be nearer the real one than the gap without."], "caution": "The crystal's structure or ground state is in some doubt; see the notes after the results.", "structure": {"cell": {"a": 13.317, "b": 12.212, "c": 6.807, "beta": 106.24}, "sites": [["Ag", "4e", 0, 0.2058, 0.25], ["Bi", "4e", 0, 0.6215, 0.25], ["Ge", "8f", 0.1998, 0.0761, 0.7651], ["Se", "8f", 0.1166, 0.4178, 0.1758], ["Se", "8f", 0.1308, 0.0776, 0.0525], ["Se", "8f", 0.1394, 0.2424, 0.596]], "relaxed_in": "r²SCAN+rVV10", "starting_structure": "a calculated one from the Alexandria database"}, "values": {"electron_mass_mₑ": 0.36, "electron_masses_by_direction_mₑ": {"at 11° from the normal to the bc plane": 0.26, "at 11° from c": 0.4, "along b": 0.52}, "electron_density_of_states_mass_mₑ": 0.66, "effective_density_of_conduction_states_at_300_K_per_cm3": 1.3e+19, "conduction_bottom_at": "zone-boundary point k = (0.5, 0.5, −0.5)", "distance_to_the_next_conduction_band_eV": 0.67, "hole_mass_mₑ": 0.6, "hole_masses_by_direction_mₑ": {"at 5° from a": 0.35, "along b": 0.88, "at 5° from the normal to the ab plane": 0.99}, "hole_density_of_states_mass_mₑ": 0.61, "effective_density_of_valence_states_at_300_K_per_cm3": 1.2e+19, "valence_top_at": "zone-boundary point k = (1, 0, 0)", "distance_to_the_next_valence_band_eV": 0.21}, "ground_state": {"method": "r²SCAN+rVV10", "program": "dft", "energy_above_hull_meV_per_atom": 61, "magnetic_order": "none"}, "notes_on_the_results": {"notes": ["The remaining notes are on the crystal's structure and ground state.", "The ground state's band edges weren't searched for again with spin–orbit coupling, so its gap with that may be too wide."]}, "run_times": {"this_property": ["r²SCAN+rVV10 single point with band energies, 6 runs (20 atoms, 45 k-points): from 26 s (bands at 34 k-points) to 2.5 min (bands at 320 k-points) on 16 vCPUs (Intel Xeon), summing to 8.0 min.", "BoltzTraP2, band interpolation and Boltzmann transport (20 atoms, 4 bands, 754 irreducible k-points): 18 s on 4 vCPUs (AMD EPYC).", "Together these used 2.2 vCPU-hours."]}}